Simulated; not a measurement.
{"formula": "K2NaCo2F7", "space_group": "C2", "property": "band gap", "method": {"name": "HSE06, without phonons or spin–orbit coupling", "program": "dft", "known_error": "In our tests on 44 magnetic insulators of 3d metals, HSE06 missed the measured gap, mostly an edge of absorption, by 0.7 eV on average, and was usually too wide."}, "notes": ["Whether the gap is direct is judged in the zone of the magnetic cell, which is twice as large as the crystal's primitive cell and folds its bands.", "Excitations within a partly filled d shell can absorb light far below this gap.", "The remaining notes are on the crystal's structure and ground state.", "The crystal's structure is within 0.1 Å of space group Imm2.", "r²SCAN+U can choose the wrong magnetic order, or give one to a crystal that really has none.", "With a U, an order of the d orbitals can distort a crystal far more than it really does."], "values": {"band_gap_eV": 5.1, "gap_type": "direct", "least_direct_gap_eV": 5.1, "sizes_of_the_largest_moments_within_atomic_spheres_μB": {"Co": 2.63}}, "structure": {"cell": {"a": 21.363, "b": 4.051, "c": 4.044, "beta": 100.68}, "sites": [["K", "4c", 0.1835, 0, 0.1832], ["Na", "2a", 0, 0.8604, 0], ["Co", "4c", 0.0959, 0.4924, 0.6], ["F", "2b", 0, 0.5314, 0.5], ["F", "4c", 0.0924, 0.5035, 0.0962], ["F", "4c", 0.0933, 0.9948, 0.599], ["F", "4c", 0.1923, 0.4888, 0.6955]], "relaxed_in": "r²SCAN+U (U = 2.3 eV on Co)", "starting_structure": "a calculated one from the Alexandria database"}, "ground_state": {"method": "r²SCAN+U", "program": "dft", "energy_above_hull_meV_per_atom": 52, "band_gap_eV": 3.91, "magnetic_order": "antiferromagnetic"}, "notes_on_the_results": {"notes": ["The remaining notes are on the crystal's structure and ground state.", "The crystal's relaxation began in space group I4/mmm with 12 atoms in the primitive cell, and didn't keep that symmetry."]}, "run_times": {"this_property": ["HSE06 single point with band energies (24 atoms, 24 k-points, bands at 6 k-points, spin-polarised): 4.8 min on 16 vCPUs (Intel Xeon)."]}}